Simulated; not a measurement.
{"material": "amorphous Si₅₆Y₄₄ oxynitride with 27% N", "family": "silicate, aluminate and oxynitride glasses", "design": {"Al": 0, "Mg": 0, "Sr": 0, "La": 0, "Y": 44, "Sc": 0, "Ta": 0, "Ti": 0, "nitrogen": 27}, "nominal_atomic_percent": {"Si": 21.8, "Y": 17.13, "O": 44.58, "N": 16.49}, "method": "A learned potential (a NEP fitted to r²SCAN) cooled 16 melts of about 399 atoms from 3929 K at 7 K/ps in LAMMPS. Anions were kept from pairing in the melts, and any percentage of N in the name is of the anions. The densities and neighbours are the potential's, at 300 K, over the 16 that stayed amorphous. The mean coordination counts the anions around a cation, which lie within 2.1 Å of Si and 3 Å of Y, or 0.1 Å more for nitrogen. The neighbours are counted in the same way. The rest are means over small cells, which the potential quenched faster. r²SCAN in the DFT code relaxed the atoms without spin, in a cell whose volume the potential had set, and HSE06 was run on the result. A gap lies between a cell's highest filled and lowest empty levels at Γ, so tail and defect states count. The formation energy is from the elements' crystals and O₂ and N₂ molecules, with no correction. The quench is many orders of magnitude faster than any real melt's, and the glass has no hydrogen or pores, so a deposited film may be denser or lighter. This composition may crystallise, unmix or lose nitrogen when it is really melted.", "check_against_measurements": {"summary": "This method's density was compared with 56 measurements on bulk silicate, aluminate and oxynitride glasses, of which 23 were new after the potential's last refit. It was 4% low on average and 11% low at worst, in the only glass with Ta, and a change between two glasses was off by 3.7% (root mean square). Only one glass had Ti, and every one with nitrogen also had Mg, Sr, Sc, Y or La. The number density is the same quantity over the known mean mass, so it has the same errors. No deposited film was compared, and nor was any gap, formation energy or coordination number.", "properties": {"density": {"bar": "met", "least_change_taken_as_resolved": "8%"}, "number density": {"bar": "met", "least_change_taken_as_resolved": "8%"}}}, "density_g_per_cm3": {"mean": 3.912, "standard_error": 0.006}, "atoms_per_nm3": {"mean": 76.512, "standard_error": 0.134}, "mean_coordination": {"mean": 5.166, "standard_error": 0.009}, "formation_energy_ev_per_atom": {"mean": -2.768, "standard_error": 0.01}, "r2scan_gap_ev": {"mean": 3.608, "standard_error": 0.12}, "hse06_gap_ev": {"mean": 4.504, "standard_error": 0.12}, "each_glass_density_g_per_cm3": [3.941, 3.897, 3.93, 3.936, 3.918, 3.907, 3.889, 3.875, 3.888, 3.943, 3.9, 3.908, 3.923, 3.949, 3.88, 3.908], "neighbours": {"Si": {"O": {"number": 2.372, "distance_angstrom": 1.653}, "N": {"number": 1.63, "distance_angstrom": 1.721}}, "Y": {"O": {"number": 5.204, "distance_angstrom": 2.377}, "N": {"number": 1.444, "distance_angstrom": 2.517}}}, "small_cells": {"asked": 6, "relaxed": 6, "with_hse06": 6, "whose_relaxation_ended_early": 0, "with_crystalline_order": 0}, "run_times": ["a learned potential's quench at 7 K/ps in LAMMPS, 4 melts to a run, 4 runs (398 to 401 atoms): 3,774 to 4,064 s each on 4 vCPUs (AMD EPYC).", "a learned potential's quench of 6 small cells in LAMMPS (77 atoms): 192 s on 4 vCPUs (AMD EPYC).", "r²SCAN relaxation, 6 runs (77 to 82 atoms): 32 to 206 s each on 16 vCPUs (Intel Xeon).", "r²SCAN single point, 6 runs (77 to 82 atoms): 10 to 16 s each on 16 vCPUs (Intel Xeon).", "HSE06 single point, 6 runs (77 to 82 atoms): 18 to 51 s each on 16 vCPUs (Intel Xeon)."]}